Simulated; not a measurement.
{"formula": "TlBr", "space_group": "Pm-3m", "property": "sound speeds, the Debye temperature, and rough estimates of the thermal conductivity", "method": {"name": "Christoffel's equation for sound, starting from the crystal as relaxed in PBEsol", "program": "dft", "run_in": "PBEsol", "by_quantity": ["Debye temperature, longitudinal speed of sound, transverse speed of sound: PBEsol, from the elastic constants"], "in_general": "The elastic constants, from strained cells in the ground state's own method, give the speeds and the Debye temperature. Cahill's model gives the conductivity of a glass, and Slack's formula a rough one for the crystal, with no scattering calculated and the anharmonicity guessed from Poisson's ratio. In our test on 51 measured crystals, with r²SCAN's elastic constants, Slack's was typically off by a factor of 2.6, either way. The ground state's own program gives the stresses. Our own scripts fit the elastic constants to them, and apply the published formulas."}, "structure": {"cell": {"a": 3.914}, "sites": [["Tl", "1a", 0, 0, 0], ["Br", "1b", 0.5, 0.5, 0.5]], "relaxed_in": "PBEsol", "starting_structure": "a measured one from the Crystallography Open Database"}, "values": {"longitudinal_sound_speed_of_a_polycrystal_in_km/s": 2.3, "shear_sound_speed_of_a_polycrystal_in_km/s": 1.18, "Debye_mean_of_the_sound_speeds_in_km/s": 1.33, "highest_sound_speed_in_any_direction_in_km/s": 2.35, "lowest_sound_speed_in_any_direction_in_km/s": 1.14, "acoustic_impedance_of_a_polycrystal_in_MRayl": 18.1, "Debye_temperature_from_the_elastic_constants_in_K": 127, "least_lattice_thermal_conductivity_at_300_K_by_Cahill's_model_in_W/(m_K)": 0.27, "lattice_thermal_conductivity_at_300_K_by_Slack's_formula_in_W/(m_K)": 1.6}, "notes_on_the_results": {"notes": ["Sound, from the elastic constants by the DFT code's PBEsol: in a polycrystal 2.30 km/s lengthwise and 1.18 in shear, from a bulk modulus of 27.0 GPa, a shear modulus of 11.1 GPa and a density of 7.87 g/cm³. Its acoustic impedance is 18.1 MRayl.", "The three waves' speeds in km/s are 2.35, 1.14 and 1.14 along a. Over all directions they range from 1.14 to 2.35.", "Debye temperature: 127 K, from a mean speed of 1.33 km/s, which is over the single crystal's directions and weights the slowest waves most.", "Cahill's model gives 0.27 W/(m K) at 300 K for the conductivity that its lattice would have as a glass, which is roughly the least that it could have.", "Slack's formula gives 1.6 W/(m K) at 300 K, for 2 atoms in the primitive cell and a Grüneisen parameter of 1.90, which is only guessed from Poisson's ratio, 0.32. No scattering of phonons was calculated."]}, "run_times": {"this_calculation": ["PBEsol relaxation in a fixed cell for the elastic constants, 2 runs (2 atoms, 500 k-points, 1 step): 2 s each on 4 vCPUs (Intel Xeon)."]}}